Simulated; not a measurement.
{"formula": "S", "space_group": "P3_221", "property": "Seebeck coefficient against doping and temperature", "of": {"carriers": "electrons"}, "method": {"name": "Boltzmann equation at a constant relaxation time, on HSE06's bands with spin–orbit coupling, as our own script fitted them to its levels and r²SCAN's", "program": "The DFT code and BoltzTraP2 26.3.1", "known_error": "In our only tests with gaps over 1 eV in r²SCAN, on three oxides and TiCoSb, whose gaps reach 2.2 eV, it fell short of all 14 measured coefficients, typically by a third."}, "notes": ["BoltzTraP2 interpolated the bands from 204 k-points that symmetry leaves distinct, and misses further points near the edges by about 2 meV.", "Each mass is that of one parabolic band with as many electrons and the same conductivity or Seebeck coefficient.", "The values without an axis are for grains of all orientations side by side.", "While one sign of carrier conducts, the coefficient depends on how the relaxation time changes with energy, and not on its length. The second set of values has scattering in proportion to the density of states, which in doped crystals missed measurements by more, nearly always falling short, and sometimes had the wrong sign.", "The highest power factor is sought among the dopings of 10¹⁷ to 10²¹ per cm³ that give the coefficient the carriers' own sign, and leave the Fermi level within 0.5 eV of the gap.", "Doping only moves the Fermi level in the static crystal's bands, which is crude at 10²¹ per cm³. Phonon drag and polarons are left out, and whether the crystal can be so doped or so heated isn't calculated.", "The remaining notes are on the crystal's structure and ground state.", "Another structure of this formula, a measured one (COD 9011362) in space group Fddd, made of separate S₈ molecules, lies 22 meV per atom below the crystal.", "The gap in r²SCAN+rVV10 is typically 20 to 30% too narrow, by our tests."], "structure": {"cell": {"a": 7.526, "c": 4.368}, "sites": [["S", "3a", 0.1132, 0, "2/3"], ["S", "6c", 0.234, 0.6888, 0.0953]], "relaxed_in": "r²SCAN+rVV10", "starting_structure": "a calculated one from the Materials Project"}, "values": {"net_doping_per_cm3": [1e+18, 1e+19, 1e+20, 1e+21], "seebeck_coefficient_microvolt_per_K": {"300 K": [-583, -386, -199, -56], "600 K": [-670, -472, -276, -96], "900 K": [-714, -516, -319, -132]}, "seebeck_coefficient_with_scattering_by_density_of_states_microvolt_per_K": {"300 K": [-518, -322, -140, -58], "600 K": [-625, -428, -237, -90], "900 K": [-681, -483, -288, -110]}, "seebeck_coefficient_by_axis_microvolt_per_K": {"a": {"300 K": [-572, -374, -185, -29], "600 K": [-644, -446, -249, -63], "900 K": [-684, -486, -288, -102]}, "c": {"300 K": [-589, -392, -206, -64], "600 K": [-680, -482, -287, -105], "900 K": [-725, -527, -329, -140]}}, "conductivity_over_relaxation_time_1e18_per_ohm_m_s": {"300 K": [0.034, 0.34, 3.2, 23], "600 K": [0.027, 0.27, 2.6, 21], "900 K": [0.023, 0.23, 2.3, 19]}, "conductivity_over_relaxation_time_by_axis_1e18_per_ohm_m_s": {"a": {"300 K": [0.018, 0.17, 1.6, 8.5], "600 K": [0.012, 0.12, 1.1, 7.1], "900 K": [0.0089, 0.089, 0.86, 6.1]}, "c": {"300 K": [0.068, 0.67, 6.4, 52], "600 K": [0.057, 0.57, 5.6, 49], "900 K": [0.052, 0.52, 5.1, 46]}}, "fermi_level_above_the_conduction_band_bottom_eV": {"300 K": [-0.11, -0.05, 0.02, 0.14], "600 K": [-0.29, -0.17, -0.04, 0.13], "900 K": [-0.48, -0.3, -0.12, 0.11]}, "conductivity_mass_in_electron_masses": {"300 K": [0.82, 0.83, 0.88, 1.2], "600 K": [1.0, 1.0, 1.1, 1.3], "900 K": [1.2, 1.2, 1.2, 1.4]}, "seebeck_mass_in_electron_masses": {"300 K": [2.0, 2.0, 2.1, 1.9], "600 K": [2.0, 2.0, 2.0, 1.7], "900 K": [1.8, 1.8, 1.8, 1.7]}, "highest_power_factor_over_relaxation_time_1e10_W_per_m_K2_s": {"300 K": 14, "600 K": 26, "900 K": 36}, "doping_at_that_power_factor_per_cm3": {"300 K": 2e+20, "600 K": 4e+20, "900 K": 6e+20}, "seebeck_coefficient_at_that_power_factor_microvolt_per_K": {"300 K": -150, "600 K": -171, "900 K": -176}, "gap_of_these_bands_eV": 2.91}, "ground_state": {"method": "r²SCAN+rVV10", "program": "dft", "energy_above_hull_meV_per_atom": 22, "magnetic_order": "none"}, "notes_on_the_results": {"notes": ["The bands are r²SCAN's, corrected by a fit to HSE06's own levels at 55 k-points. Near the edges the fit misses a point that is left out of it by about 4 meV, on average.", "The bands have a gap of 2.91 eV, against a gap of 2.12 eV in r²SCAN with spin–orbit coupling.", "Within 0.3 eV of their bottom, the conduction bands have minima at L (3 valleys) and at H (2 valleys, in one spin–orbit branch, 0.26 eV higher). Valleys with a barrier of under 15 meV between them count as one. Where the coupling parts the spins, a valley that is named for a point may lie beside it."]}, "run_times": {"this_property": ["r²SCAN single point, 2 runs (9 atoms): 9 s (45 k-points) and 10 s (243 k-points) on 4 vCPUs (Intel Xeon).", "r²SCAN single point with band energies, 3 runs (9 atoms, 45 k-points): from 10 s (bands at 18 k-points) to 13 s (bands at 51 k-points) on 4 vCPUs (Intel Xeon), summing to 34 s.", "r²SCAN+SOC single point with band energies, 3 runs (9 atoms, 45 k-points): from 20 s (bands at 31 k-points) to 54 s (bands at 125 k-points) on 16 vCPUs (Intel Xeon), summing to 97 s.", "r²SCAN+SOC single point with band energies (9 atoms, 45 k-points, bands at 10 k-points): 24 s on 4 vCPUs (Intel Xeon).", "Gaussian-process model of a hybrid's correction to the bands, 3 runs: 2 s each on 4 vCPUs (AMD EPYC), summing to 6 s.", "HSE06+SOC single point with band energies, 2 runs (9 atoms, 36 k-points, light settings): 3.8 min (bands at 25 k-points) and 5.7 min (bands at 20 k-points) on 16 vCPUs (Intel Xeon).", "BoltzTraP2, band interpolation and Boltzmann transport (9 atoms, 24 bands, 204 irreducible k-points): 5 s on 4 vCPUs (AMD EPYC).", "BoltzTraP2, band interpolation and search for valleys (9 atoms, 24 bands, 204 irreducible k-points): 2 s on 4 vCPUs (AMD EPYC).", "Together these used 3.1 vCPU-hours."]}}